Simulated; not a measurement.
{"material": "amorphous Hf₅₁Al₄₉ oxynitride with 12% N", "nominal_atomic_percent": {"Al": 18.45, "Hf": 19.2, "N": 7.48, "O": 54.86}, "how_its_cells_were_made": "The learned potential PET-MAD-S 1.6 cooled 6 melts of about 100 atoms (starting temperature 4000 to 4500 K) at 88 to 99 K/ps, with its pressure corrected to DFT's, to 45% of their starting temperature, and then to 300 K in a few ps. VASP, in r²SCAN+rVV10 without spin, then relaxed each glass's atoms and volume at 0 K. Springs kept the hot anions from pairing. So fast a quench leaves more disorder than a real glass has, and the composition may really crystallise or unmix.", "cell": "Number 1 of 6. One cell's values scatter about the glass's.", "atoms_in_the_cell": {"Al": 19, "Hf": 19, "N": 7, "O": 56}, "structure": {"method": "A learned potential's quench, last relaxed in r²SCAN+rVV10 by our DFT code.", "cubic_cell_side_angstrom": 10.369, "positions_angstrom": {"Al": [[0.89, 10.09, 1.73], [8.85, 8.77, 1.67], [4.43, 4.9, 0.63], [2.48, 2.05, 0.67], [9.53, 2.46, 5.61], [7.09, 8.17, 4.69], [6.18, 7.73, 1.49], [8.81, 4.73, 7.44], [6.48, 3.15, 6.22], [7.5, 0.46, 6.3], [8.16, 2.99, 9.88], [6.55, 8.87, 8.21], [6.45, 0.66, 3.74], [9.16, 0.36, 3.53], [4.3, 2.81, 2.58], [1.12, 8.15, 3.96], [10.18, 2.95, 2.06], [3.79, 10.22, 2.69], [1.32, 5.28, 1.49]], "Hf": [[6.33, 5.95, 8.82], [1.04, 0.12, 6.4], [7.09, 3.27, 2.73], [1.23, 6.54, 8.86], [8.69, 5.66, 0.95], [3.29, 7.56, 1.34], [9.43, 9.96, 9.16], [9.4, 7.79, 6.76], [4.77, 2.48, 9.1], [6.21, 0.32, 0.67], [4.31, 0.95, 5.86], [3.31, 4.53, 7.16], [3.98, 7.92, 6.52], [9.43, 5.28, 4.14], [0.68, 2.58, 8.77], [2.57, 5.83, 4.23], [2.84, 9.99, 9.13], [2.0, 2.71, 4.28], [5.71, 5.82, 4.04]], "N": [[7.37, 4.79, 10.06], [4.71, 2.78, 7.08], [7.9, 7.49, 0.9], [5.77, 1.64, 2.28], [4.85, 9.16, 1.46], [3.15, 9.8, 7.06], [10.14, 4.85, 2.3]], "O": [[4.65, 0.45, 9.63], [8.41, 7.05, 5.08], [5.28, 4.35, 2.32], [7.77, 10.13, 2.11], [10.0, 6.05, 7.54], [0.58, 2.24, 6.76], [7.6, 9.85, 4.67], [2.23, 9.28, 2.68], [5.18, 6.57, 0.57], [9.34, 1.52, 9.6], [7.36, 9.72, 9.58], [2.72, 2.02, 9.14], [2.98, 1.53, 2.4], [4.04, 2.66, 4.38], [0.92, 0.37, 8.45], [7.66, 7.46, 7.94], [6.61, 2.08, 9.83], [4.66, 4.66, 9.07], [8.75, 9.79, 7.19], [5.15, 7.79, 8.35], [8.04, 2.14, 6.67], [0.23, 6.01, 0.1], [1.7, 4.41, 8.39], [6.04, 10.06, 7.02], [8.05, 1.8, 3.7], [2.47, 8.14, 9.9], [8.54, 3.02, 1.3], [1.67, 6.89, 2.46], [0.59, 6.43, 4.6], [10.11, 9.33, 0.58], [4.8, 10.2, 4.15], [5.74, 7.51, 5.55], [4.11, 6.48, 3.01], [10.35, 3.14, 4.01], [2.86, 6.54, 7.51], [1.02, 3.06, 0.65], [9.18, 4.21, 5.83], [10.01, 9.04, 3.06], [2.74, 7.79, 4.89], [2.08, 4.23, 5.57], [0.22, 8.29, 8.39], [1.98, 0.35, 0.49], [6.2, 1.5, 5.33], [6.57, 4.03, 4.67], [2.35, 0.9, 5.09], [3.97, 3.11, 0.69], [9.36, 3.74, 8.74], [0.04, 1.14, 2.39], [0.45, 8.77, 5.59], [2.81, 5.64, 0.54], [9.89, 0.77, 5.1], [6.5, 7.56, 3.19], [7.7, 5.29, 2.87], [7.0, 4.69, 7.32], [2.41, 4.19, 2.85], [4.24, 5.52, 5.51]]}}, "density": {"method": "The volume that VASP's r²SCAN+rVV10 gave after the learned potential's quench.", "known_error": "It was 4% from the measured density (root mean square) in 45 oxide glasses and dense films.", "g_per_cm3": 7.29}, "thermal_conductivity": {"method": "Calculated by the harmonic theory of Allen and Feldman, in r²SCAN+rVV10 without spin, by our plane-wave PAW DFT code. That relaxed the cell's atoms again at its volume, to 0.003 eV/Å, and found its force constants by perturbation theory, at 500 eV and Γ. They were interpolated to 4×4×4 wavevectors, with the long-ranged forces of the Born charges. A mode's diffusivity sums its couplings to the others by the heat flux, and we gave that sum's delta function a Gaussian's standard deviation of 1.3 meV, which is four spacings of the lower half of the modes. The modes have Bose–Einstein statistics, and the structure is frozen at every temperature. Anharmonicity, the long free paths of sound waves, any electrons' heat and a film's interfaces are left out.", "known_error": "It usually reads low, and it failed its check on films. For about 55 bulk oxide glasses at room temperature, it gave a median 0.8 of the measured value, and 0.65 to 1.1 for eight in ten. About a quarter of those were measured as diffusivities, which we multiplied by our own heat capacities. For 19 oxide and nitride films the median was 0.8 too, but that range was 0.5 to 1.6, and it predicted the changes between one laboratory's films no better than assuming none. In–Zn and In–Ga–Zn oxides read 0.45 to 0.75, and no oxide of Hf or Zr could be checked. Other temperatures are nearly unchecked, and the cold values can be much lower still, as Si₃N₄'s was at 100 K.", "at_300_k_w_per_m_k": 0.926, "along_x_y_and_z_at_300_k_w_per_m_k": [0.932, 0.971, 0.875], "by_temperature_w_per_m_k": {"100 K": 0.369, "150 K": 0.558, "200 K": 0.715, "250 K": 0.836, "300 K": 0.926, "400 K": 1.04, "500 K": 1.11, "600 K": 1.15}}, "dielectric_response": {"method": "Perturbation theory in r²SCAN+rVV10 by our DFT code, on a shifted 2×2×2 mesh, with the ions' part from the harmonic modes at Γ. One soft mode can dominate that part in a cell.", "known_error": "These weren't themselves checked against measurements. In 356 oxide cells both constants were a median 2% above those of a method in VASP, whose static constant erred by about 25% against measured oxides. That one was 1.6 to 1.8 times too high for five of nine films with much La or Zr, and only 0.4 to 0.6 of the four highest measured constants, those of Nb₂O₅, SrTa₂O₆, LaLuO₃ and a bismuth borate.", "electronic_dielectric_constant": 4.15, "static_dielectric_constant": 17.9, "mean_born_charges_e": {"Al": 3.02, "Hf": 4.82, "N": -2.78, "O": -2.31}}, "run_times": ["r²SCAN+rVV10 relaxation, perturbation theory with a field and Allen–Feldman sums in our DFT code (101 atoms): 608 s on 16 vCPUs (AMD EPYC)."]}